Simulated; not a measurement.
{"formula": "BaErFe4O7", "space_group": "C2", "property": "Bader charges", "method": {"name": "r²SCAN+U (U = 2.5 eV on Fe), with Bader's analysis of the density", "program": "our DFT code", "known_error": "In our tests on ten compounds of lanthanides with 4f in the core, our DFT code's charge on the lanthanide was 0.03 to 0.08 e higher than VASP's, and no other element's differed by more."}, "notes": ["Sites are numbered by element in the order of the structure's list, and are given only where an element's atoms differ by 0.05 e or more.", "A Bader charge is not an oxidation state: in a salt it's usually smaller, and in an alloy it also counts how the atoms share the space.", "Our own script averages the atoms' charges, and gives any maximum of the density on a bond between two like atoms of a non-metal or metalloid to those atoms.", "The remaining notes are on the crystal's structure and ground state.", "Er is calculated as trivalent, with its 4f electrons held in the core, so their moment and levels are left out. Its PAW file is pslibrary's, regenerated with an added f projector that was set by agreement with VASP.", "In our tests on oxides, the gap in r²SCAN with a U missed measured ones by 0.5 eV on average, and was about as often too wide as too narrow.", "r²SCAN+U can choose the wrong magnetic order, or give one to a crystal that really has none.", "With a U, an order of the d orbitals can distort a crystal far more than it really does."], "caution": "The crystal's structure or ground state is in some doubt; see the notes after the results.", "values": {"mean_charges_e": {"Ba": 1.58, "Er": 2.22, "Fe": 1.45, "O": -1.37}, "charges_of_unlike_sites_e": {"Fe1": 1.54, "Fe2": 1.36, "O1": -1.35, "O2": -1.35, "O3": -1.4, "O4": -1.37, "O5": -1.37}, "mean_basin_volumes_Å3": {"Ba": 24.0, "Er": 12.7, "Fe": 10.6, "O": 14.0}}, "structure": {"cell": {"a": 8.521, "b": 9.357, "c": 6.022, "beta": 132.42}, "sites": [["Ba", "2a", 0, 0, 0], ["Er", "2b", 0, 0.7479, 0.5], ["Fe", "4c", 0.0233, 0.354, 0.7465], ["Fe", "4c", 0.2452, 0.6123, 0.2606], ["O", "2a", 0, 0.4788, 0], ["O", "2b", 0, 0.5038, 0.5], ["O", "2b", 0, 0.9839, 0.5], ["O", "4c", 0.2001, 0.2235, 0.4104], ["O", "4c", 0.2004, 0.7703, 0.9988]], "relaxed_in": "r²SCAN+U (U = 2.5 eV on Fe)", "starting_structure": "a calculated one from the Materials Project"}, "ground_state": {"method": "r²SCAN+U", "program": "our DFT code", "energy_above_hull_meV_per_atom": 47, "magnetic_order_without_4f_moments": "antiferromagnetic"}, "notes_on_the_results": {"notes": ["The remaining notes are on the crystal's structure and ground state.", "The crystal's relaxation began in space group I-4 with 13 atoms in the primitive cell, and didn't keep that symmetry.", "The lowest calculated mixture of competing phases rests on the fitted energy of Fe, with which that metal's compounds are usually off by 0.1 eV for each of its atoms, and seldom by over 0.3. Alloys and other metal-rich compounds of Fe are left out in r²SCAN+U, and one of them might lower the mixture."]}, "run_times": {"this_property": ["Our DFT code, r²SCAN+U single point with Bader charges (26 atoms, 108 k-points, spin-polarised): 70 s on 16 vCPUs (AMD EPYC)."]}}